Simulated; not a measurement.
{"property": "adsorption energy", "adsorbate": "AlMe2Cl", "adsorbate_name": "chlorodimethylaluminium", "adsorbate_formula": "C2H6AlCl", "surface": "bare θ-TaN(0001), ending in Ta", "series": ["Adsorption of the methylaluminium chlorides on bare θ-TaN(0001), ending in Ta, changing the number of Cl", "Adsorption of compounds of Al on bare θ-TaN(0001), ending in Ta, changing the ligands", "Adsorption of AlMe2Cl on the bare close-packed faces of TiN, TaN and WC, changing the compound"], "definition": "The energy of the slab with one adsorbate, less those of the relaxed clean slab and the free adsorbate, so that a negative one means binding. It has no zero-point, thermal or spin–orbit term.", "method": "Plane-wave PAW DFT in our DFT code, with a dipole correction and Gaussian smearing of 0.2 eV, extrapolated to none. r²SCAN+rVV10 relaxed the slabs at a cutoff of 570 eV with a shifted 2×2 mesh, and their energies are single points with a shifted 3×3 mesh. rev-vdW-DF2 and vdW-DF2 each relaxed the lowest structure and its references again, with no search of its own (so a looser form may be lower in it) and with the slab scaled to its own lattice, at 510 eV (570 for vdW-DF2). VASP 6.6.1 repeated the main single points at 600 eV, from two starts of the spins and with a free moment. Its slabs had real-space projectors, and each of their starts began with a rough run in RPBE. The free adsorbate is in a box, at Γ with 0.01 eV of smearing, relaxed from a conformer that the learned potential OrbMol chose. Our DFT code's cutoffs are the middle of a smooth edge, and its single points have its search for lower electronic states. The slab's runs have no spin.", "slab": "The slab was cut from the bulk crystal, with 7 atomic layers, and Ta outermost on both sides. The lowest 3 are held at the bulk's places. Its cell has 48 Ta and 36 N, and one adsorbate on one side, which is 1.12 per nm².", "search": "The learned potential PET-MAD with D3 and another learned potential proposed poses from 240 starts and 48 further moves. DFT took a few steps in 10 trials, and went on to relax 4. The search was for the whole molecule, and didn't look for its reactions, whose products may lie much lower. Starts were put in contact, so a barrier may lie between the gas and a structure here.", "known_errors": "Against 5 measured energies of small molecules on RuO₂, IrO₂ and TiN, r²SCAN+rVV10 failed our check. It missed them by 0.47 eV on average (41% of their mean), mostly binding too strongly. The other methods' errors in the energies were 31% in rev-vdW-DF2, 17% in vdW-DF2 and 36% in RPBE. None of those adsorbates had Al or Cl. Against the RPA on its own structures, on Cu, Ru, Mo and TiN, r²SCAN+rVV10 bound molecules more strongly by 0.42 eV on average (44%, in 38 cases), and atoms and radicals by 0.45 eV (12%, in 17). rev-vdW-DF2 did so by 21% and 13%. In 70 random cases, two searches that were at least as thorough as this one differed by over 0.05 eV in five (by up to 1.2 eV, or about 50%), and in a sixth only one of them found a minimum with the molecule whole. So a lower structure is missed in a few per cent or more. In 25 cases, 1.3 to 2 times the area moved the energy by 0.02 eV on average (1%), and 0.19 at most. On ten metallic faces two more held layers moved CO's and O's energies by 0.06 eV on average (2%), and by 0.13 at most.", "notes": ["θ-TaN has the structure of WC, and isn't the usual hexagonal phase, ε. Barrier films are mostly cubic or amorphous.", "The energies count from a single molecule, but its vapour can be largely dimers or larger clusters, from which it would bind less strongly.", "The energies here count from a higher, metastable form."], "adsorption_energy_eV": {"r²SCAN+rVV10": -2.65, "rev-vdW-DF2": -2.25, "vdW-DF2": -1.5, "r²SCAN+rVV10 in VASP": -2.67}, "agreement": "The 3 functionals agree on the sign. They span 1.15 eV, or 43% of r²SCAN+rVV10's value.", "the_same_from_half_of_[AlMe2Cl]2_eV": {"r²SCAN+rVV10": -1.93, "rev-vdW-DF2": -1.61, "vdW-DF2": -0.98, "r²SCAN+rVV10 in VASP": -1.95}, "lower_product_from_another_start": {"about": "So in r²SCAN+rVV10 the whole adsorbate is at best metastable. The barrier to this wasn't calculated and may be high, and other products may lie lower.", "binding": "It is split into C2H4Al (bonded to the surface's Ta), 2 × H (bonded to the surface's Ta) and Cl (bonded to the surface's Ta). Within the adsorbate 1 Al–Cl and 2 C–H bonds opened.", "energy_from_the_same_zero_eV": {"r²SCAN+rVV10": -5.57, "rev-vdW-DF2": -5.67, "vdW-DF2": -4.11}}, "log10_of_the_desorption_rate_per_s": {"about": "Only an estimate, which takes the binding energy for the barrier. Its prefactor of 1e16 per second is assumed, and could be off by two or three powers of ten. Each 0.1 eV of error in the energy is about another, and r²SCAN+rVV10 mostly binds too strongly, so the true rate is probably higher, and may lie outside the range. A reaction may come first.", "150 °C": {"r²SCAN+rVV10": -16, "range_over_the_functionals": [-16, -2]}, "300 °C": {"r²SCAN+rVV10": -7, "range_over_the_functionals": [-7, 3]}}, "in_r²SCAN+rVV10": {"geometry": {"about": "A bond here is a distance within 0.4 Å of the sum of two covalent radii, or 0.3 Å with H.", "binding": "Its Al is bonded to 3 Ta of the surface; its Cl is bonded to 1 Ta of the surface; 2 of its H are each bonded to 1 Ta of the surface; 2 of its C are each bonded to 1 Ta of the surface.", "bonds_to_the_surface": {"adsorbate Al (which had bonds to 2 C and 1 Cl) to surface Ta (which had 3 N among its neighbours)": {"ang": [2.73, 2.73, 2.88], "bond_index_ICOBI": [0.32, 0.32, 0.28]}, "adsorbate Cl (which had bonds to 1 Al) to surface Ta (which had 3 N among its neighbours)": {"ang": [2.6], "bond_index_ICOBI": [0.41]}, "adsorbate H (which had bonds to 1 C) to surface Ta (which had 3 N among its neighbours)": {"ang": [2.21, 2.23], "bond_index_ICOBI": [0.08, 0.07]}, "adsorbate C (which had bonds to 1 Al and 3 H) to surface Ta (which had 3 N among its neighbours)": {"ang": [2.68, 2.69], "bond_index_ICOBI": [0.22, 0.22]}}, "height_of_its_lowest_Al_over_the_outermost_Ta_ang": 2.22, "its_most_changed_bonds_free_and_adsorbed_ang": {"Al–Cl": [[2.112, 2.249]], "Al–C": [[1.937, 1.986], [1.937, 1.985]], "C–H": [[1.093, 1.131], [1.094, 1.128], [1.091, 1.094], [1.091, 1.094]]}, "angles_free_and_adsorbed_deg": {"at its bonded Al": [[116.4, 116.5, 127.1], [110.4, 110.9, 122.5]]}, "largest_move_in_the_slab_but_for_H_ang": {"Ta": 0.09}, "shortest_distance_to_its_periodic_images_ang": 5.77}, "parts_of_the_energy_eV": {"straining_the_slab": 0.19, "straining_the_adsorbate": 0.58, "between_its_periodic_images_without_the_slab": -0.01, "joining_the_two_in_those_shapes": -3.41}, "rVV10's_term_within_the_whole_eV": -0.55, "bader_charges_e": {"net_on_the_adsorbate's_atoms": -0.63, "at_its_closest_bonds_before_and_after": {"adsorbate Cl (which had bonds to 1 Al)": [-0.85, -0.81], "adsorbate Al (which had bonds to 2 C and 1 Cl)": [2.36, 1.77], "adsorbate H (which had bonds to 1 C)": [0.01, -0.05], "adsorbate C (which had bonds to 1 Al and 3 H)": [-0.77, -0.81]}}, "dipole_of_the_free_adsorbate_debye": 2.09, "work_function_clean_and_covered_eV": [5.23, 4.36], "d_band_centre_of_the_clean_site_from_the_fermi_level_eV": {"Ta": 1.42}, "other_relaxed_structures": [{"binding": "Its Al is bonded to 3 Ta of the surface; its Cl is bonded to 1 Ta of the surface; 2 of its H are each bonded to 1 Ta of the surface; 2 of its C are each bonded to 1 Ta of the surface.", "closest_bonds": ["adsorbate Al (which had bonds to 2 C and 1 Cl) to surface Ta (which had 3 N among its neighbours), 2.73 Å", "adsorbate Al (which had bonds to 2 C and 1 Cl) to surface Ta (which had 3 N among its neighbours), 2.73 Å"], "energy_from_the_same_zero_eV": -2.56}], "structure": {"about": "In Å, from the slab's nearest atom, with z along the outward normal.", "cell_ang": [[10.15, 0.0, 0.0], [-5.075, 8.79, 0.0], [0.0, 0.0, 30.0]], "adsorbate": ["Al 0.69 1.50 2.17", "C -0.12 -0.24 2.66", "H 0.60 -0.82 3.25", "H -0.50 -1.00 1.91", "H -1.01 -0.03 3.26", "C -0.12 3.24 2.68", "H -1.02 3.02 3.27", "H -0.50 4.00 1.94", "H 0.59 3.81 3.28", "Cl 2.90 1.50 2.60"], "nearest_atoms_of_the_slab": ["Ta 0.00 0.00 0.00", "Ta 0.00 3.01 0.00", "Ta 2.61 1.51 0.02", "Ta 0.03 -2.92 -0.06", "Ta 0.02 5.93 -0.06", "Ta -2.54 -1.43 -0.07", "Ta -2.54 4.44 -0.07", "N 0.87 1.51 -1.47", "Ta 2.58 -1.46 -0.07", "Ta 2.57 4.46 -0.07", "N 0.87 -1.43 -1.52", "N 0.87 4.44 -1.52", "Ta 5.12 0.03 -0.05", "N -1.67 0.04 -1.52", "Ta 5.12 2.98 -0.05", "N -1.67 2.97 -1.52", "Ta -2.54 1.51 -0.07"]}}, "as_the_other_functionals_relaxed_it": {"rev-vdW-DF2": {"lattice_longer_by_percent": 0.3, "bond_from_its_Al_to_Ta_ang": 2.74}, "vdW-DF2": {"lattice_longer_by_percent": 2.7, "binding": "Its Cl is bonded to 1 Ta of the surface; its Al is bonded to 3 Ta of the surface; 1 of its C is bonded to 1 Ta of the surface.", "bond_from_its_Cl_to_Ta_ang": 2.57}}, "orbital_levels_from_the_vacuum_eV": {"about": "An empty level within 1.2 eV of the vacuum is left out.", "r²SCAN+rVV10": {"free_adsorbate": {"highest_filled": -6.88}}}, "runs_below": "They are those on the slab with its adsorbate, and any that ran out of memory. The references' had like inputs, and are left out with their warnings. The first steps were stopped after six on purpose, which our DFT code can call a failure.", "run_times": ["relaxations with a learned potential, and not DFT (94 atoms): 46 s on one shared H100.", "search for poses with the learned potential PET-MAD-S 1.6.0 and D3 (94 atoms): 683 s on 16 vCPUs (Intel Xeon).", "r²SCAN+rVV10 first steps from several poses in our DFT code, 3 runs (94 atoms): 522 to 1,125 s each on 8 vCPUs (AMD EPYC).", "r²SCAN+rVV10 relaxation in our DFT code, 3 runs (94 atoms): 182 to 1,521 s each on 8 vCPUs (AMD EPYC).", "run in our DFT code that needed more memory, 3 runs: 62 to 973 s each on 8 vCPUs (AMD EPYC).", "r²SCAN+rVV10 single point in our DFT code (94 atoms): 785 s on 16 vCPUs (AMD EPYC).", "r²SCAN+rVV10 single point in our DFT code, 2 runs (94 atoms): 800 to 821 s each on 8 vCPUs (AMD EPYC).", "rev-vdW-DF2 relaxation in our DFT code, 2 runs (94 atoms): 172 to 739 s each on 8 vCPUs (AMD EPYC).", "rev-vdW-DF2 single point in our DFT code, 2 runs (94 atoms): 152 to 233 s each on 8 vCPUs (AMD EPYC).", "vdW-DF2 relaxation in our DFT code, 2 runs (94 atoms): 728 to 753 s each on 8 vCPUs (AMD EPYC).", "vdW-DF2 single point in our DFT code, 2 runs (94 atoms): 251 to 316 s each on 8 vCPUs (AMD EPYC, Intel Xeon)."]}